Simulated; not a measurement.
{"formula": "TlSn2Br5", "space_group": "I4/mcm", "property": "effective masses", "method": {"name": "r²SCAN+rVV10 without spin–orbit coupling or phonons, as the bare bands' conductivity masses, averaged over each edge's carriers at 300 K", "program": "The DFT code and BoltzTraP2 26.3.1", "known_error": "In our tests against HSE06 with spin–orbit coupling, r²SCAN's mean masses were 8% off for the electrons of 12 semiconductors and 13% off for the holes of nine, which were mostly too light."}, "notes": ["A carrier's mass is the harmonic mean over directions.", "The distance to the next band is the least at one k-point, among the states within 0.1 eV of the edge.", "Spin–orbit coupling on its heavy atoms can change the masses markedly.", "Values are capped at 50 mₑ. A heavier mass is only rough, and the interpolation's noise can make it far too light.", "Coordinates of k are in the reciprocal axes of the conventional cell.", "The remaining notes are on the crystal's structure and ground state.", "Without spin–orbit coupling, the gap in r²SCAN+rVV10 of a halide of Tl or Pb is typically about 10% too narrow."], "structure": {"cell": {"a": 8.291, "c": 14.249}, "sites": [["Tl", "4a", 0, 0, 0.25], ["Sn", "8h", 0.1749, 0.6749, 0], ["Br", "4c", 0, 0, 0], ["Br", "16l", 0.1604, 0.6604, 0.3606]], "relaxed_in": "r²SCAN+rVV10", "starting_structure": "a calculated one from the Materials Project"}, "values": {"electron_mass_mₑ": 0.46, "electron_masses_by_direction_mₑ": {"in the ab plane": 0.31, "along c": "over 50"}, "electron_density_of_states_mass_mₑ": 1.2, "effective_density_of_conduction_states_at_300_K_per_cm3": 3.4e+19, "conduction_bottom_at": "zone-boundary point k = (0, 0, 1)", "distance_to_the_next_conduction_band_eV": 0.45, "hole_mass_mₑ": 1.6, "hole_masses_by_direction_mₑ": {"in the ab plane": 1.7, "along c": 1.5}, "hole_density_of_states_mass_mₑ": 5.4, "effective_density_of_valence_states_at_300_K_per_cm3": 3.2e+20, "valence_top_at": "near k = (0.67, 0.27, 0)", "distance_to_the_next_valence_band_eV": 0.03}, "ground_state": {"method": "r²SCAN+rVV10", "program": "dft", "energy_above_hull_meV_per_atom": 0, "magnetic_order": "none"}, "notes_on_the_results": {"notes": ["Electrons, whose edge lies at the zone-boundary point k = (0, 0, 1): 0.31 mₑ in the ab plane and 200 along c, with a harmonic mean of 0.46. Their density-of-states mass, with all bands and valleys, is 1.23 mₑ. At the edge's own wavevector, the next band lies 0.78 eV higher. Among the states within 0.1 eV of the edge, that vertical distance falls to about 0.45 eV."]}, "run_times": {"this_property": ["r²SCAN+rVV10 single point with band energies, 6 runs (16 atoms, 3×3×3 k-mesh): from 6 s (bands at 18 k-points) to 25 s (bands at 320 k-points) on 16 vCPUs (AMD EPYC), summing to 2.0 min.", "r²SCAN+rVV10 single point with band energies (16 atoms, 3×3×3 k-mesh, bands at 1 k-point): 9 s on 4 vCPUs (AMD EPYC).", "BoltzTraP2, band interpolation and Boltzmann transport (16 atoms, 6 bands, 602 irreducible k-points): 10 s on 4 vCPUs (Intel Xeon).", "Together these used 33 vCPU-minutes."]}}